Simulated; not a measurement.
{"formula": "V5Ru2Ir", "space_group": "I4/mmm", "property": "optical response and colour of a metal", "method": {"name": "r²SCAN", "program": "dft", "known_error": "In our tests on 21 metals, its reflectance near 633 nm missed the measured one by 4 percentage points in the median, but by 19 to 28 in copper, TiN and AuAl₂, and in an earlier test by 38 in VN."}, "notes": ["The spectrum is that of independent particles, without local fields or spin–orbit coupling. The free electrons' damping isn't calculated, but taken as 0.1 eV. The transitions between bands are smeared by 0.1 eV, and their lifetimes, which would smooth peaks and dips, are left out.", "A reflectance is a flat surface's at normal incidence, and the colour is that of its mirror reflection in daylight. They and ε are means over polarisations. The film is free-standing and has that mean ε, and the sunlight is AM1.5G. The sphere is far smaller than the wavelength, and a value for a range is a mean over photon energy.", "These are the figures of the magnetic order that is given, and can change much with that order. The plasma energy and colour can be far off if the moments are false.", "The lowest plasmon is taken as the first energy at which ε₁ rises through zero with an ε₂ under 2, or under 5 if that zero is sharp. The strongest peak of energy loss can lie far higher. Over 8 eV ε₁ often grazes zero, so the plasmon can be many eV wide, and another zero could have counted. Its energy hasn't been tested against measurement.", "The remaining notes are on the crystal's structure and ground state.", "r²SCAN can give a metal moments that are too large, or that the real one lacks, and can choose the wrong order."], "structure": {"cell": {"a": 4.229, "c": 11.982}, "sites": [["V", "2a", 0, 0, 0], ["V", "8g", 0, 0.5, 0.1243], ["Ru", "4e", 0, 0, 0.2511], ["Ir", "2b", 0, 0, 0.5]], "relaxed_in": "r²SCAN", "starting_structure": "a calculated one from the Alexandria database"}, "values": {"unscreened_plasma_energy_of_free_electrons_eV": 4.65, "least_unscreened_plasma_energy_over_polarisations_eV": 4.21, "polarisation_of_plasmon_and_onset": "across c", "lowest_plasmon_eV": 10.82, "interband_onset_eV": null, "reflectance_percent": {"450 nm": 62, "550 nm": 62, "633 nm": 63, "650 nm": 64}, "permittivity_at_633_nm": {"ε1": 0.53, "ε2": 37}, "interband_ε2": {"0.5 eV": 78, "0.75 eV": 46, "1 eV": 36, "1.25 eV": 35, "1.5 eV": 45, "2 eV": 36, "3 eV": 26, "5 eV": 12}, "colour_CIELAB": {"L*": 83, "a*": -1, "b*": 0, "C*": 1}, "sunlight_absorbed_by_an_opaque_piece_percent": 36, "daylight_through_a_10_nm_film_percent": 11, "width_of_hyperbolic_range_eV": 0.0, "absorption_of_a_small_sphere_in_water_um2_per_um3": {"400 to 700 nm": 8.1, "700 to 1350 nm": 3.1}, "mean_interband_ε2_from_800_to_2500_nm": 43}, "ground_state": {"method": "r²SCAN", "program": "dft", "energy_above_hull_meV_per_atom": 47, "magnetic_order": "ferrimagnetic"}, "notes_on_the_results": {"notes": ["The free electrons' plasma energy is 4.65 eV (4.9 across c and 4.2 along c). The plasmon is given for light polarised across c, where the crystal conducts best. That polarisation's ε₁ first rises through zero at 1.06 eV, but with an ε₂ of 39 that is too damped to count as a plasmon. The lowest zero that is sharp, or has little loss, is the plasmon at 10.82 eV.", "Up to 8 eV, the mean ε₂ of the transitions between bands has a local peak of 50 at 1.6 eV. For light polarised across c, the ε₂ of the transitions between bands is already over 1 at 0.3 eV, the lowest energy that is looked at, so no onset is given. A clear window, in which it stays under 1 just above the plasmon, is looked for only where the plasmon lies under 5 eV.", "The absorption of a small sphere of it in water has no strong, clear peak between 0.5 and 5 eV, but rises to 38 μm² per μm³ by 5 eV. The sphere's plasmon needs ε₁ near −3.5 and a small ε₂.", "From 1.79 eV to 1.95 eV, ε₁ is negative for one polarisation and positive for another. But to count as hyperbolic it has to be larger in size than ε₂ in both, and no such range is 0.05 eV wide. Within that stretch it comes nearest at 1.86 eV, where ε is 0.78 + 39i across c and −0.84 + 42i along c."]}, "run_times": {"this_property": ["r²SCAN single point with independent-particle optics (8 atoms, 864 k-points, 134 bands, k·p interpolation between the k-points, spin-polarised): 2.4 min on 4 vCPUs (AMD EPYC)."]}}